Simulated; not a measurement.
{"formula": "SrLaTi2O6", "space_group": "I-42m", "property": "electric field gradients and quadrupole couplings", "method": {"name": "r²SCAN+U (U = 1.4 eV on Ti)", "program": "dft", "known_error": "In our tests on 74 crystals, none a known magnet or with a U, 83 quadrupole couplings lay typically 10% from the measured ones, but small ones can be far off, and in four salts with nearly degenerate d orbitals Fe's Mössbauer splittings were mostly 1.6 to 3 times too large."}, "notes": ["The gradients are for atoms at rest. Vzz is the tensor's principal value of largest size. A coupling is the size of eQVzz/h, for the isotope's tabulated quadrupole moment Q (Stone, IAEA, INDC(NDS)-0833, 2021). A site's number counts its element's sites in the structure's order.", "The gradients are those of the magnetic state, whose order, uneven filling of the orbitals or slight distortion can give a site a gradient or an asymmetry that the structure's symmetry forbids. Where it makes a site's atoms differ, the largest is given. An NQR line leaves out the hyperfine field of that order, which would split it.", "The remaining notes are on the crystal's structure and ground state.", "r²SCAN+U can choose the wrong magnetic order, or give one to a crystal that really has none.", "A U can give moments to a compound with one d electron that really has none, as it does the metal SrVO₃, and VO₂, whose ions really pair."], "caution": "Some of these results are doubtful; see the notes after them.", "structure": {"cell": {"a": 5.526, "c": 7.934}, "sites": [["Sr", "2a", 0, 0, 0], ["La", "2b", 0, 0, 0.5], ["Ti", "4d", 0, 0.5, 0.25], ["O", "4c", 0, 0.5, 0], ["O", "8i", 0.207, 0.207, 0.2554]], "relaxed_in": "r²SCAN+U (U = 1.4 eV on Ti)", "starting_structure": "a calculated one, made by putting other elements into a structure from the Materials Project or the Crystallography Open Database and relaxing it with the learned potential PET-OMat"}, "values": {"sites": {"Sr": {"Vzz_1e21_V_per_m2": -4.37, "asymmetry": 0.0, "isotope": "87Sr", "quadrupole_coupling_size_MHz": 32.2, "highest_NQR_line_MHz": 5.37}, "La": {"Vzz_1e21_V_per_m2": -11.4, "asymmetry": 0.0, "Vzz_axis": "along c", "isotope": "139La", "quadrupole_coupling_size_MHz": 56.7, "highest_NQR_line_MHz": 12.2}, "Ti": {"Vzz_1e21_V_per_m2": -0.61, "asymmetry": 0.0, "isotope": "49Ti", "quadrupole_coupling_size_MHz": 3.63, "highest_NQR_line_MHz": 0.779}, "O1": {"Vzz_1e21_V_per_m2": -1.27, "asymmetry": 0.76, "isotope": "17O", "quadrupole_coupling_size_MHz": 0.785, "highest_NQR_line_MHz": 0.216}, "O2": {"Vzz_1e21_V_per_m2": -1.48, "asymmetry": 0.08, "isotope": "17O", "quadrupole_coupling_size_MHz": 0.914, "highest_NQR_line_MHz": 0.274}}}, "ground_state": {"method": "r²SCAN+U", "program": "dft", "energy_above_hull_meV_per_atom": 11, "magnetic_order": "ferromagnetic"}, "notes_on_the_results": {"notes": ["At Sr, Ti, O1 and O2, a coarser mesh of k-points may change the gradient by up to a quarter, or by 0.04 × 10²¹ V/m² where it is small.", "The remaining notes are on the crystal's structure and ground state.", "Another structure of this formula, one built by analogy with a form of SrPrMn₂O₆, in space group Pc, lies 7 meV per atom below the crystal.", "The Ti ions lie on a symmetry axis and, by a rough count from the net moment, may have their d level partly filled, and no run started from a Jahn–Teller distortion that alternates from ion to ion. So r²SCAN+U could have missed a gap that needs such a distortion, or an order of the orbitals or charges.", "The electrons with a U may settle in several states, and this is the lowest that a search found in this cell.", "The crystal comes out as a metal with its U, which suits insulators: a U favours moments, and an order of charges or orbitals that would open a gap can be missed."]}, "run_times": {"this_property": ["r²SCAN+U single point with electric field gradients, 2 runs (10 atoms, spin-polarised): 35 s (1,600 k-points) and 73 s (15×15×15 k-mesh) on 16 vCPUs (AMD EPYC)."]}}